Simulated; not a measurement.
{"formula": "Ag3Bi3SnS8", "space_group": "R-3m", "property": "Mössbauer parameters", "of": {"nucleus": "119Sn"}, "method": {"name": "r²SCAN", "program": "dft", "known_error": "In our tests its isomer shifts missed 27 measured ones by 0.12 mm/s on average, and its splittings were typically a quarter off, and too large for tin(II)."}, "notes": ["The parameters are for atoms at rest. Velocities are for the γ ray of 23.87 keV. The splitting has the sign of eQVzz, for the excited level's tabulated quadrupole moment Q of −132 mb (Stone, IAEA, INDC(NDS)-0833, 2021).", "The isomer shift is against CaSnO₃ or SnO₂, from the density at the nucleus by a straight line that is fitted to the measured shifts of 27 sites. How well it ranks similar crystals hasn't been tested.", "Spin–orbit coupling is left out, which can move the gradients at and beside Bi and Sn. In our tests it moved some heavy elements' by next to nothing, and Bi's in Bi₂Se₃ by over half.", "The remaining notes are on the crystal's structure and ground state.", "r²SCAN puts Cu's and Ag's filled d levels too high, so such a compound's gap is typically 0.6 to 1.1 eV too narrow, and can close.", "With spin–orbit coupling a gap in r²SCAN is usually too narrow, so it needn't be nearer the real one than the gap without."], "structure": {"cell": {"a": 7.962, "c": 19.09}, "sites": [["Ag", "9d", 0.5, 0, 0.5], ["Bi", "9e", 0.5, 0, 0], ["Sn", "3a", 0, 0, 0], ["S", "6c", 0, 0, 0.2481], ["S", "18h", 0.1522, 0.8478, 0.0801]], "relaxed_in": "r²SCAN", "starting_structure": "a calculated one from the Alexandria database"}, "values": {"sites": {"Sn": {"isomer_shift_mm_per_s": 1.17, "quadrupole_splitting_mm_per_s": 0.03, "Vzz_1e21_V_per_m2": -0.37, "asymmetry": 0, "Vzz_axis": "along c"}}}, "ground_state": {"method": "r²SCAN", "program": "dft", "energy_above_hull_meV_per_atom": 8, "magnetic_order": "none"}, "notes_on_the_results": {"notes": ["By Löwdin's projections, Sn's valence shell holds 1.20 s and 1.98 p electrons, of which the p orbital along the axis of Vzz holds 0.66 electrons, and the two across it 0.66 each on average. These counts move charge from anions to cations, so they compare only between sites with like neighbours, and to about 0.03 electron. In our tests an imbalance of under 0.2 electron followed the gradient poorly. In a few test crystals an s electron was worth about +3.6 mm/s of shift, and a p electron −0.4."]}, "run_times": {"this_property": ["r²SCAN single point with electric field gradients (15 atoms, 5×5×5 k-mesh): 11 s on 4 vCPUs (AMD EPYC).", "r²SCAN single point (15 atoms, 5×5×5 k-mesh): 17 s on 4 vCPUs (AMD EPYC).", "Together these used 1.9 vCPU-minutes."]}}